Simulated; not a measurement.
{"formula": "Ba2MgGa2", "space_group": "C2/m", "property": "electric field gradients and quadrupole couplings", "method": {"name": "r²SCAN", "program": "dft", "known_error": "In our tests on 74 crystals, 83 quadrupole couplings of various elements lay typically 10% from the measured ones, and within 25% four times in five, though small ones can be far off."}, "notes": ["The gradients are for atoms at rest. Vzz is the tensor's principal value of largest size. A coupling is the size of eQVzz/h, for the isotope's tabulated quadrupole moment Q (Stone, IAEA, INDC(NDS)-0833, 2021). A site's number counts its element's sites in the structure's order."], "caution": "Some of these results are doubtful; see the notes after them.", "values": {"sites": {"Ba1": {"Vzz_1e21_V_per_m2": 3.43, "asymmetry": 0.2, "isotope": "137Ba", "quadrupole_coupling_size_MHz": 19.6, "highest_NQR_line_MHz": 9.85}, "Ba2": {"Vzz_1e21_V_per_m2": 8.82, "asymmetry": 0.15, "isotope": "137Ba", "quadrupole_coupling_size_MHz": 50.3, "highest_NQR_line_MHz": 25.3}, "Mg": {"Vzz_1e21_V_per_m2": 0.61, "asymmetry": 0.14, "isotope": "25Mg", "quadrupole_coupling_size_MHz": 2.94, "highest_NQR_line_MHz": 0.877}, "Ga1": {"Vzz_1e21_V_per_m2": -3.73, "asymmetry": 0.04, "Vzz_axis": "towards a neighbouring Ga", "isotope": "69Ga", "quadrupole_coupling_size_MHz": 15.4, "highest_NQR_line_MHz": 7.71}, "Ga2": {"Vzz_1e21_V_per_m2": -6.25, "asymmetry": 0.97, "Vzz_axis": "towards a neighbouring Ga", "isotope": "69Ga", "quadrupole_coupling_size_MHz": 25.8, "highest_NQR_line_MHz": 14.8}}}, "structure": {"cell": {"a": 11.487, "b": 5.248, "c": 11.677, "beta": 115.58}, "sites": [["Ba", "4i", 0.0919, 0, 0.3811], ["Ba", "4i", 0.3121, 0, 0.8266], ["Mg", "4i", 0.3589, 0, 0.1374], ["Ga", "4i", 0.0778, 0, 0.9478], ["Ga", "4i", 0.4023, 0, 0.3983]], "relaxed_in": "r²SCAN", "starting_structure": "a calculated one from the Alexandria database"}, "ground_state": {"method": "r²SCAN", "program": "dft", "energy_above_hull_meV_per_atom": 39, "magnetic_order": "none"}, "notes_on_the_results": {"notes": ["By Löwdin's projections, Ga1's p orbital along the axis of Vzz holds 0.85 electrons, and the two across it 0.89 each on average; Ga2's p orbital along the axis of Vzz holds 0.90 electrons, and the two across it 0.79 each on average. These counts move charge from anions to cations, so they compare only between sites with like neighbours, and to about 0.03 electron. In our tests an imbalance of under 0.2 electron followed the gradient poorly.", "At Ba1, Ba2 and Mg, a coarser mesh of k-points may change the gradient by up to a quarter, or by 0.04 × 10²¹ V/m² where it is small.", "Where the asymmetry is near 1, Vzz's sign and axis say little."]}, "run_times": {"this_property": ["r²SCAN single point with electric field gradients, 2 runs (10 atoms): 24 s (576 k-points) and 52 s (1,512 k-points) on 16 vCPUs (AMD EPYC).", "r²SCAN single point (10 atoms, 288 k-points): 20 s on 16 vCPUs (AMD EPYC).", "Together these used 26 vCPU-minutes."]}}